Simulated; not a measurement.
{"film": "borophosphosilicate glass with three B and two P to 14 Si", "guest": "Zn", "method": "Plane-wave PAW DFT in our DFT code, at Γ, in fixed periodic cells with one added atom of the guest. Many starts were proposed by a learned potential, and r²SCAN found every structure here, with a cutoff of 330 eV, coarse grids and a held total spin. Energies are single points at those structures, with a free spin and the program's search for lower electronic states, in r²SCAN, r²SCAN+rVV10 and PBEsol at 570 eV, and in HSE06 and DD-PBE0 at 510 eV. (The cutoffs are smooth, and the program's warnings quote their upper ends, 10% higher.) Another method may prefer another site, spin or path than r²SCAN's. DD-PBE0 is PBE0 with 1/ε∞ of exact exchange, here 0.46. A full shell with a wide gap was tested for a magnetic state only in r²SCAN. There is no spin–orbit coupling, and no thermal or zero-point term. A cell's highest filled and lowest empty Kohn–Sham levels are given where they lie at the guest, shifted for its images, which can put them outside the gap.", "cells": "The film is modelled by 5 periodic cells, with no surface, which were chosen from 12 for a low energy and a wide gap. Each was built from chosen groups, with no dangling bond, by Wooten, Winer and Weaire's bond switching on our own rough springs, at a chosen 2.18 g/cm³, so its chemistry is assumed, and a deposited film has more defects. The learned potential PET-MAD-S 1.6 then relaxed each, with or without a brief anneal, and kept whichever of 40 or more local disturbances lowered it, and r²SCAN+rVV10 relaxed it to zero stress. This record uses 2 of them.", "check_against_measurements": "We found no measured energy of solution or charge level to check these against. Ten ions' bonds in silica, two silicate glasses and As₂Se₃ were a mean of 3.7% from those in X-ray absorption, and mostly too long, which missed our mark of 3%. The measured ions have compensating charges nearby, which these lack, and six are in a glass of another composition.", "known_errors": "Cells scatter by a median 0.14 eV, and in 10 trials another seed's first search moved the stablest energy by a mean of 0.15 eV (each about 6% of a typical one), and at worst by 0.65 eV. In cells four times as large, 9 energies at charge +1 moved by a mean of 0.02 eV (about 1%), 16 at +2 by 0.10 eV (2%), and 10 at higher charges by 0.25 eV (5%), and at worst by 0.53 eV. About a tenth of charged sites have a potential that is centred away from the guest, and can be further off. VASP's r²SCAN, at the same structures, differed from 21 energies of solution by a mean of 0.04 eV (1.5%). A search twice as hard found a site over 0.1 eV lower for 16 of 81 charges, and ended that much higher for 3. Real films have rarer and deeper sites, and other defects, than a few small cells do, and their density may differ.", "film_alone": {"atoms_in_a_cell": {"Si": 28, "B": 6, "P": 4, "O": 75}, "density_g_per_cm3": 2.26, "r²SCAN_permittivity_at_Γ_as_a_median_of_three_cells": {"static": 3.95, "optical": 2.19}, "gap_at_Γ_eV": {"r²SCAN": 5.89, "r²SCAN+rVV10": 5.76, "PBEsol": 5.25, "HSE06": 7.01, "DD-PBE0": 9.91}}, "definitions": "An energy of solution is that of moving one atom from its own crystal (hcp Zn, relaxed in each semilocal method on a dense mesh), or from the vacuum, to the lowest site found in a cell. Any electrons go to or from the middle of that method's gap. A real contact sets another Fermi level, and each eV higher adds the charge × 1 eV, so a negative energy needn't mean that the metal dissolves. A charge is the whole cell's, and needn't be the guest's oxidation state. Its images are corrected by Kumagai and Oba's scheme. Charges from 0 to +2 were tried. A learned potential relaxed over 100 starts in a cell, in its voids and its bonds, and at each charge r²SCAN relaxed the lowest few and some others. The guest replaces no atom, so a slow reaction with the film could end lower. A charge has values only if r²SCAN leaves no loose electron, hole or spin in the film in at least half of the cells, though the film's own bonds may take up or give a pair of electrons. A level under 0 or over the gap lies in a band. Two of the film's atoms count as bonded up to 0.33 Å over their covalent radii's sum, unless both are Si, Ge, B or P and they share two or more N, O or C neighbours. A bond is listed as broken or made only if their distance also changes by over 0.5 Å, and a metal's contacts with metals, Si or Ge aren't listed.", "stablest_charge_at_mid-gap": {"r²SCAN": "0", "r²SCAN+rVV10": "0", "PBEsol": "0", "HSE06": "+1", "DD-PBE0": "+2"}, "its_mean_energy_of_solution_eV": {"from_its_crystal": {"r²SCAN": 1.09, "r²SCAN+rVV10": 1.02, "PBEsol": 1.13}, "from_the_free_atom": {"r²SCAN": -0.38, "r²SCAN+rVV10": -0.67, "PBEsol": -0.46, "HSE06": -0.1, "DD-PBE0": -1.07}}, "mean_charge_levels_over_the_valence_edge_eV": {"r²SCAN": {"+2/+1": 2.47, "+1/0": 2.7}, "r²SCAN+rVV10": {"+2/+1": 2.46, "+1/0": 2.68}, "PBEsol": {"+2/0": 2.21}, "HSE06": {"+2/+1": 3.38, "+1/0": 3.57}, "DD-PBE0": {"+2/+1": 5.3, "+1/0": 5.45}}, "methods_agree_on": {"the_stablest_charge": false, "the_sign_from_its_crystal": true, "the_sign_from_the_free_atom": true}, "by_charge": {"0": {"mean_from_its_crystal_eV": {"r²SCAN": 1.09, "r²SCAN+rVV10": 1.02, "PBEsol": 1.13}, "mean_from_the_free_atom_eV": {"r²SCAN": -0.38, "r²SCAN+rVV10": -0.67, "PBEsol": -0.46, "HSE06": -0.04, "DD-PBE0": -0.22}, "r²SCAN_lowest_sites": {"cell 1": {"from_its_crystal_eV": 1.13, "film's_bonds_changed": {"broken": {"P–O": 1}, "made": {"B–O": 2}}, "neighbours_Å": "O 1.86, O 1.87, O 2.24, O 2.25, O 2.43", "guest's_Bader_charge_e": 1.46, "cell's_moment_μB": 0, "lowest_empty_level": {"over_the_film's_valence_edge_eV": 4.68, "share_on_the_guest": 0.39}, "atoms_within_3.6_Å_of_the_guest_xyz": "O 0.11 -1.29 1.33; O -0.55 1.56 -0.86; O 0.07 -1.18 -1.90; O 2.08 -0.61 -0.59; O -2.08 -1.11 -0.58; Si -1.54 -1.30 -2.11; Si 1.69 -1.30 -2.02; P 0.05 -2.81 1.25; O 2.75 1.56 0.61; P -1.13 2.68 -1.68; Si 3.36 0.15 0.11; Si -2.66 -2.26 0.45; O 1.09 -3.38 0.32; O -1.95 -0.05 -3.02"}, "cell 2": {"from_its_crystal_eV": 1.06, "film's_bonds_changed": {"broken": {"P–O": 1}}, "neighbours_Å": "O 1.84, O 1.84, O 1.92", "guest's_Bader_charge_e": 1.35, "cell's_moment_μB": 0, "highest_filled_level": {"over_the_film's_valence_edge_eV": 1.53, "share_on_the_guest": 0.05}, "atoms_within_3.6_Å_of_the_guest_xyz": "O -0.77 1.60 0.47; O 1.81 0.04 -0.35; O -0.65 -1.61 -0.83; P -0.46 2.81 -0.47; Si 2.41 -0.50 -1.69; P 0.11 -2.39 -1.86; O -0.75 2.16 -1.99; O 1.19 2.80 -0.64; O 1.54 -1.89 -2.12; O -3.02 0.86 -1.66"}}}, "+1": {"mean_from_its_crystal_eV": {"r²SCAN": 1.34, "r²SCAN+rVV10": 1.22, "PBEsol": 1.59}, "mean_from_the_free_atom_eV": {"r²SCAN": -0.14, "r²SCAN+rVV10": -0.46, "PBEsol": 0.01, "HSE06": -0.1, "DD-PBE0": -0.72}, "r²SCAN_lowest_sites": {"cell 1": {"from_its_crystal_eV": 1.28, "charge_correction_in_that_eV": 0.4, "film's_bonds_changed": "none", "neighbours_Å": "O 2.07, O 2.10, O 2.41", "guest's_Bader_charge_e": 0.85, "cell's_moment_μB": 1.0, "guest's_Hirshfeld_moment_μB": 0.65, "highest_filled_level": {"over_the_film's_valence_edge_eV": 2.08, "share_on_the_guest": 0.63}, "lowest_empty_level": {"over_the_film's_valence_edge_eV": 3.68, "share_on_the_guest": 0.56}, "atoms_within_3.6_Å_of_the_guest_xyz": "O 0.98 -1.76 0.48; O 0.10 1.09 -1.79; O -1.30 -1.55 -1.31; O -1.24 2.30 2.00; O -2.28 -2.15 1.06; Si -1.86 -2.76 -0.35; P 0.81 -3.23 0.55; O 1.22 1.68 2.68; Si -0.65 -1.81 -2.80; P -0.43 2.24 -2.57; O 0.92 -1.98 -2.67; O 3.42 0.86 -0.48; Si 0.27 2.87 2.13; O 0.68 3.46 0.68"}, "cell 2": {"from_its_crystal_eV": 1.39, "charge_correction_in_that_eV": 0.41, "film's_bonds_changed": "none", "neighbours_Å": "O 2.04, O 2.09", "guest's_Bader_charge_e": 0.81, "cell's_moment_μB": 1.0, "guest's_Hirshfeld_moment_μB": 0.68, "highest_filled_level": {"over_the_film's_valence_edge_eV": 1.87, "share_on_the_guest": 0.65}, "lowest_empty_level": {"over_the_film's_valence_edge_eV": 3.52, "share_on_the_guest": 0.59}, "atoms_within_3.6_Å_of_the_guest_xyz": "O -0.53 -0.86 -1.77; O -0.11 2.00 -0.57; O -2.21 -1.18 1.08; O 1.64 1.02 -1.98; P 0.71 2.26 -1.79; O 1.03 -1.48 2.69; P 0.16 -1.79 -2.70; O -0.60 0.54 3.18; Si -3.33 0.03 1.12"}}}, "+2": {"mean_from_its_crystal_eV": {"r²SCAN": 1.81, "r²SCAN+rVV10": 1.64, "PBEsol": 1.97}, "mean_from_the_free_atom_eV": {"r²SCAN": 0.34, "r²SCAN+rVV10": -0.04, "PBEsol": 0.38, "HSE06": 0.03, "DD-PBE0": -1.07}, "r²SCAN_lowest_sites": {"cell 1": {"from_its_crystal_eV": 1.7, "charge_correction_in_that_eV": 1.6, "film's_bonds_changed": "none", "neighbours_Å": "O 1.88, O 1.88, O 2.23, O 2.35", "guest's_Bader_charge_e": 1.47, "cell's_moment_μB": 0, "lowest_empty_level": {"over_the_film's_valence_edge_eV": 3.3, "share_on_the_guest": 0.38}, "atoms_within_3.6_Å_of_the_guest_xyz": "O -0.77 1.53 -0.76; O 0.02 -1.27 1.39; O -0.12 -1.43 -1.70; O 2.03 -0.96 -0.69; O -2.32 -1.12 -0.42; O 2.33 1.33 0.42; Si -1.75 -1.41 -1.92; Si 1.46 -1.68 -2.03; P -0.16 -2.76 1.46; Si 3.17 -0.02 0.01; P -1.36 2.64 -1.59; O -2.03 -0.16 -2.89"}, "cell 2": {"from_its_crystal_eV": 1.92, "charge_correction_in_that_eV": 1.64, "film's_bonds_changed": "none", "neighbours_Å": "O 1.86, O 1.93, O 2.15, O 2.16", "guest's_Bader_charge_e": 1.45, "cell's_moment_μB": 0, "lowest_empty_level": {"over_the_film's_valence_edge_eV": 3.38, "share_on_the_guest": 0.33}, "atoms_within_3.6_Å_of_the_guest_xyz": "O 0.64 -1.25 -1.23; O 0.94 1.68 0.04; O -0.88 -1.14 1.60; O -2.09 0.49 0.22; O -1.27 1.32 -1.95; Si -2.09 0.02 1.79; P 1.87 2.01 -1.10; Si -2.36 1.71 -0.83; O 2.80 0.78 -1.27; Si -1.32 -2.72 1.26; P 1.42 -2.05 -2.21; O -2.14 -2.55 -0.12; O -1.61 1.21 2.70; O 1.09 2.33 -2.41; Si -0.25 1.69 -3.16"}}}}, "doubts": ["Some of these results are doubtful; see the notes after them."], "notes_on_the_results": {"doubts": ["No lower charge than the stablest was tried."]}, "run_times": ["the guest's starting places, by geometry alone, 2 runs: 18 to 32 s each on 4 vCPUs (Intel Xeon).", "relaxations with a learned potential, and not DFT, 12 runs (114 atoms): 5 to 30 s each on one shared H100.", "relaxations at each charge, in r²SCAN at the searches' cutoff, in our DFT code, 2 runs (114 atoms): 1,483 to 1,540 s each on 8 vCPUs (AMD EPYC).", "single points in r²SCAN, then r²SCAN+rVV10, then PBEsol, with the search for lower states, in our DFT code, 8 runs (113 to 114 atoms): 68 to 395 s each on 8 vCPUs (AMD EPYC, AMD EPYC 9755, Intel Xeon).", "single points in HSE06, then DD-PBE0, with the search for lower states, in our DFT code, 2 runs (113 atoms): 15 to 17 s each on one H200.", "relaxations at each charge, in r²SCAN at the searches' cutoff, in our DFT code (114 atoms): 220 s on 4 vCPUs (AMD EPYC 9755).", "single points in HSE06, then DD-PBE0, with the search for lower states, in our DFT code, 6 runs (114 atoms): 16 to 23 s each on one H100.", "relaxations of the film with the guest taken out, in r²SCAN at the searches' cutoff, in our DFT code, 2 runs (113 atoms): 291 to 354 s each on 4 vCPUs (AMD EPYC 9755).", "single points in r²SCAN, with the search for lower states, in our DFT code (113 atoms): 49 s on 8 vCPUs (AMD EPYC 9755).", "the free atom in r²SCAN, in our DFT code (1 atoms): 19 s on 8 vCPUs (AMD EPYC).", "the free atom in r²SCAN+rVV10, in our DFT code (1 atoms): 18 s on 8 vCPUs (AMD EPYC).", "the free atom in PBEsol, in our DFT code (1 atoms): 8 s on 8 vCPUs (AMD EPYC).", "the free atom in HSE06, in our DFT code (1 atoms): 29 s on 8 vCPUs (AMD EPYC).", "the free atom in DD-PBE0, in our DFT code (1 atoms): 65 s on 8 vCPUs (AMD EPYC).", "the guest's own crystal, relaxed in r²SCAN, in our DFT code (2 atoms): 11 s on 8 vCPUs (AMD EPYC).", "the guest's own crystal, relaxed in r²SCAN+rVV10, in our DFT code (2 atoms): 12 s on 8 vCPUs (AMD EPYC).", "the guest's own crystal, relaxed in PBEsol, in our DFT code (2 atoms): 8 s on 8 vCPUs (AMD EPYC)."]}